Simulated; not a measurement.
{"formula": "SrAu6Sn2", "space_group": "P4/mmm", "property": "electric field gradients and quadrupole couplings", "method": {"name": "r²SCAN", "program": "dft", "known_error": "These runs use's own PAW data, which differ from the ground state's."}, "notes": ["The gradients are for atoms at rest. Vzz is the tensor's principal value of largest size. A coupling is the size of eQVzz/h, for the isotope's tabulated quadrupole moment Q (Stone, IAEA, INDC(NDS)-0833, 2021). A site's number counts its element's sites in the structure's order.", "Spin–orbit coupling is left out, which can move the gradients at and beside Au and Sn. In our tests it moved some heavy elements' by next to nothing, and Bi's in Bi₂Se₃ by over half."], "caution": "Some of these results are doubtful; see the notes after them.", "structure": {"cell": {"a": 4.796, "c": 8.635}, "sites": [["Sr", "1a", 0, 0, 0], ["Au", "1b", 0, 0, 0.5], ["Au", "1d", 0.5, 0.5, 0.5], ["Au", "4i", 0, 0.5, 0.3127], ["Sn", "2h", 0.5, 0.5, 0.1639]], "relaxed_in": "r²SCAN", "starting_structure": "a guess, made by putting other elements into a known structure and scaling its cell"}, "values": {"sites": {"Sr": {"Vzz_1e21_V_per_m2": -1.35, "asymmetry": 0.0, "isotope": "87Sr", "quadrupole_coupling_size_MHz": 9.96, "highest_NQR_line_MHz": 1.66}, "Au1": {"Vzz_1e21_V_per_m2": 5.84, "asymmetry": 0.0, "Vzz_axis": "along c", "isotope": "197Au", "quadrupole_coupling_size_MHz": 77.3, "highest_NQR_line_MHz": 38.6}, "Au2": {"Vzz_1e21_V_per_m2": 4.18, "asymmetry": 0.0, "Vzz_axis": "along c (towards a neighbouring Sn)", "isotope": "197Au", "quadrupole_coupling_size_MHz": 55.3, "highest_NQR_line_MHz": 27.7}, "Au3": {"Vzz_1e21_V_per_m2": 9.37, "asymmetry": 0.02, "Vzz_axis": "at right angles to c", "isotope": "197Au", "quadrupole_coupling_size_MHz": 124, "highest_NQR_line_MHz": 62.0}, "Sn": {"Vzz_1e21_V_per_m2": 6.63, "asymmetry": 0.0}}}, "ground_state": {"method": "r²SCAN", "program": "dft", "energy_above_hull_meV_per_atom": 83, "magnetic_order": "none"}, "notes_on_the_results": {"notes": ["At Au2, a coarser mesh of k-points changes the gradient by 12%.", "At Au3, a coarser mesh of k-points changes the gradient by 5%.", "By Löwdin's projections in the DFT code, Au1's d orbitals hold 9.81 electrons, and dxy + dx²−y² − (dxz + dyz)/2 − dz² is −0.01, with z along the axis of Vzz; Au2's d orbitals hold 9.74 electrons, and dxy + dx²−y² − (dxz + dyz)/2 − dz² is +0.04, with z along the axis of Vzz; Au3's d orbitals hold 9.72 electrons, and dxy + dx²−y² − (dxz + dyz)/2 − dz² is −0.07, with z along the axis of Vzz. These counts move charge from anions to cations, so they compare only between sites with like neighbours, and to about 0.03 electron. A positive imbalance makes Vzz more positive, but uneven p orbitals, which aren't counted, often outweigh it.", "The gradient at Au1, Au2 and Au3 is less sure than the known error says. Those of linear gold(I) were 11 to 38% too small, and those of square-planar gold(III) up to 1.9 mm/s off, most of all where the measured one is near zero.", "At Sr and Sn, a coarser mesh of k-points may change the gradient by up to a quarter, or by 0.04 × 10²¹ V/m² where it is small."]}, "run_times": {"this_property": ["r²SCAN single point with electric field gradients (9 atoms, 1,944 k-points): 3.2 min on 4 vCPUs (Intel Xeon).", "r²SCAN single point with electric field gradients on a coarser k-mesh as a check (9 atoms, 968 k-points): 97 s on 4 vCPUs (Intel Xeon).", "r²SCAN single point (9 atoms, 432 k-points): 20 s on 4 vCPUs (AMD EPYC).", "Together these used 21 vCPU-minutes."]}}